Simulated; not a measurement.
{"formula": "TiNi4Al3", "space_group": "P4/mmm", "property": "Bader charges", "method": {"name": "r²SCAN, with Bader's analysis of the density", "program": "our DFT code", "known_error": "In our tests on over 100 crystals, our DFT code's and VASP's mean charges of an element differed by 0.01 e in the median, and by about 0.3 e at most, in perchlorates, where our DFT code's match a calculation with all the electrons."}, "notes": ["Sites are numbered by element in the order of the structure's list, and are given only where an element's atoms differ by 0.05 e or more.", "A Bader charge is not an oxidation state: in a salt it's usually smaller, and in an alloy it also counts how the atoms share the space.", "Our own script averages the atoms' charges, and gives any maximum of the density on a bond between two like atoms of a non-metal or metalloid to those atoms.", "Electrons between the atoms, as in an electride, count as an atom's unless the density has a maximum there."], "values": {"mean_charges_e": {"Ti": 1.42, "Ni": -1.65, "Al": 1.73}, "charges_of_unlike_sites_e": {"Al1": 1.67, "Al2": 1.73, "Al3": 1.79}, "mean_basin_volumes_Å3": {"Ti": 9.1, "Ni": 17.2, "Al": 6.5}}, "structure": {"cell": {"a": 4.104, "c": 5.775}, "sites": [["Ti", "1a", 0, 0, 0], ["Ni", "4i", 0, 0.5, 0.2508], ["Al", "1b", 0, 0, 0.5], ["Al", "1c", 0.5, 0.5, 0], ["Al", "1d", 0.5, 0.5, 0.5]], "relaxed_in": "r²SCAN", "starting_structure": "a calculated one from the Alexandria database"}, "ground_state": {"method": "r²SCAN", "program": "our DFT code", "energy_above_hull_meV_per_atom": 24, "magnetic_order": "none"}, "run_times": {"this_property": ["Our DFT code, r²SCAN single point with Bader charges (8 atoms, 864 k-points): 24 s on 4 vCPUs (AMD EPYC)."]}}